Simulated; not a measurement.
{"formula": "Zn2Te3O8", "space_group": "C2/c", "property": "point defect", "of": {"defect": "Sb on Te's site", "site": ["Te", "8f", 0.1368, 0.2035, 0.0534]}, "method": {"name": "DD-RSH-CAM supercell at one k-point, with the atoms held where r²SCAN left them after a search in PBEsol, and corrected for its size", "program": "VASP 6.6.1, with our DFT code for the band gap and the permittivities, and pydefect 0.10.1 for the correction", "known_error": "Seventeen donors' levels were 0.19 eV from measured ones on average, but the six deeper than 0.1 eV were 0.4 off and the worst 1.7."}, "notes": ["Charges from +1 to −1 were calculated, in a supercell of 78 atoms whose images lie 10.0 Å apart. There, at one mean-value k-point, away from Γ, VASP relaxed nine defect structures with PBEsol, and then, with r²SCAN, the best at each charge that the defect held. A relaxation stops, often at its first step in the second functional, once it is predicted to gain under 4 meV more in the first or 8 meV in the second, and that gain is counted. One that runs out of steps may have up to 50 meV left. The size correction (after Kumagai and Oba) uses a static permittivity of 10 to 29 by axis. Of two sites it is on the one that is lowest at a charge of −1, by 0.10 eV in PBEsol. Its other charges were started only there, and on another site its levels may differ.", "VASP then ran DD-RSH-CAM on four of the defect's structures and on the perfect cell, with the atoms held. Those are the states that were stable in r²SCAN or might become so, and the hybrid hasn't tested any other charge. The valence-band top is the perfect cell's highest level, moved by r²SCAN's step from its k-point to the true top, and the gap of 5.9 eV is DD-RSH-CAM's by our DFT code. These values leave out spin–orbit coupling, which narrows the ground state's gap by 0.03 eV. DD-RSH-CAM's share of exact exchange falls from 100% at short range to 25% at long range, which is the inverse of the crystal's electronic permittivity, and is half way between at 0.4 Å.", "Only the nearest neighbours are listed, so longer bonds may be left out.", "In our tests on nine oxides of Zn, Cd or main-group metals, DD-RSH-CAM's gap was always wider than the measured one, by 0.7 eV on average. So this gap may be too wide, and levels may lie nearer one edge or both than is given.", "The remaining notes are on the crystal's structure and ground state.", "The gap in r²SCAN is typically 20 to 30% too narrow, by our tests."], "caution": "Some of these results are doubtful; see the notes after them.", "structure": {"cell": {"a": 12.696, "b": 5.192, "c": 11.833, "beta": 99.71}, "sites": [["Zn", "8f", 0.2275, 0.2197, 0.3427], ["Te", "4e", 0, 0.8664, 0.25], ["Te", "8f", 0.1368, 0.2035, 0.0534], ["O", "8f", 0.0815, 0.0908, 0.3545], ["O", "8f", 0.1133, 0.1037, 0.6411], ["O", "8f", 0.1971, 0.388, 0.1863], ["O", "8f", 0.2355, 0.5179, 0.4624]], "relaxed_in": "r²SCAN", "starting_structure": "a measured one from the Crystallography Open Database"}, "values": {"host_band_gap_eV": 5.89, "stable_charges": [1, -1], "transition_levels": [{"charges": "+1/-1", "above_valence_band_eV": 2.41, "below_conduction_band_eV": 3.48}]}, "ground_state": {"method": "r²SCAN", "program": "our DFT code", "energy_above_hull_meV_per_atom": 0, "magnetic_order": "none"}, "notes_on_the_results": {"notes": ["As the Fermi level rises through the gap, the defect's charge goes from +1 to −1. (+1/−1) lies 2.41 eV above the valence-band top and 3.48 eV below the conduction-band bottom. It takes more than one electron at once (negative U), and there the charge 0 lies 0.26 eV higher.", "Counting from the valence-band top, the study from r²SCAN's energies, in HSE06's gap of 4.8 eV, has (+1/0) at 1.50 eV; (0/−1) at 1.58 eV. That puts (+1/0) 3.25 eV and (0/−1) 3.17 eV below HSE06's conduction-band bottom. That study's energy at a charge of 0 isn't plain r²SCAN's, whose self-interaction tends to spread a carrier. The trapped hole's energy is taken from its orbital, as calculated in the same structure without that carrier.", "At a charge of −1, it has 4 O at 1.96 to 2.36 Å, where Te had 4 O at 1.89 to 2.30 Å. At a charge of +1, it has 5 O at 1.91 to 2.05 Å, where Te had 4 O at 1.89 to 2.30 Å, and lies 0.4 Å off the site.", "At a charge of −1, DD-RSH-CAM leaves a force of 2.2 eV/Å, net of any in the perfect cell, on an atom, so that state might gain up to some tenths of an eV by relaxing. With self-interaction taken out, the study in r²SCAN traps a hole 1.58 eV from the valence-band top, at a charge of 0. Methods can differ by half an eV or more on such a carrier, even on one structure."]}, "run_times": {"this_property": ["Our DFT code, r²SCAN DFPT permittivity and Born charges with their ground state (26 atoms, 24 k-points, further k-points of its own for the field's response): 16 s on 16 vCPUs (AMD EPYC).", "Our DFT code, RPA@r²SCAN dielectric matrix at one q-point with its ground state (26 atoms, 3 k-points, 1,604 empty bands, 150 eV screening cutoff): 45 s on 16 vCPUs (AMD EPYC).", "Our DFT code, DD-RSH-CAM single point (26 atoms, 16 k-points): 84 s on 16 vCPUs (AMD EPYC).", "Our DFT code, DD-RSH-CAM's screened stand-in single point with band energies (26 atoms, 16 k-points, bands at 4 k-points): 2.7 min on 16 vCPUs (AMD EPYC).", "Our DFT code, r²SCAN single point (26 atoms, 24 k-points): 10 s on 4 vCPUs (AMD EPYC 9R45).", "Our DFT code, HSE06 single point with band energies (26 atoms, 16 k-points, bands at 4 k-points): 2.2 min on 16 vCPUs (AMD EPYC).", "Our DFT code, r²SCAN single point with band energies (26 atoms, 60 k-points, bands at 4 k-points): 21 s on 4 vCPUs (Intel Xeon 6975P-C).", "Our DFT code, r²SCAN DFPT Γ-point phonons, permittivity and Born charges with their ground state (26 atoms, 24 k-points, further k-points of its own for the field's response): 78 s on 16 vCPUs (Intel Xeon).", "pydefect, finite-size charge corrections, 17 runs: 2 to 6 s each on 4 vCPUs, summing to 56 s.", "Its runs, timed or not, include those on the perfect crystal, and the semilocal search for the defect's structures."]}}